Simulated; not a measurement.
{"formula": "Pd16S7", "space_group": "I-43m", "property": "shifts of the vibrations at Γ with pressure", "method": {"name": "harmonic modes at Γ, from force constants by perturbation theory in r²SCAN, in cells with 2% less and more volume, with the shape and atoms relaxed", "program": "The DFT code, with our own scripts for the modes and their slopes", "known_error": "In our only test on a metal, Sb, the slope was nearly twice the measured one, while in 14 insulators without moments, half of 62 measured slopes, all under 10 cm⁻¹ per GPa, were met within 0.4."}, "notes": ["A Grüneisen parameter is −d ln ν/d ln V, and a slope is that times the frequency over the bulk modulus, both at zero pressure and 0 K.", "In our tests, two codes' Grüneisen parameters differed by up to 0.15 for lines above 170 cm⁻¹, and mostly by up to 0.4 for those from 90 to 150, and none under 90 was compared. For a line near 90 cm⁻¹ that pressure softens fast, they were −5.9 and −4.4.", "The k-points can move a metal's low modes far: in our tests a denser mesh raised one by half in one metal, and made a large imaginary one real in another."], "caution": "Some of these results are doubtful; see the notes after them.", "structure": {"cell": {"a": 8.986}, "sites": [["Pd", "8c", 0.1159, 0.1159, 0.1159], ["Pd", "24g", 0.1692, 0.1692, 0.4175], ["S", "6b", 0, 0.5, 0.5], ["S", "8c", 0.3438, 0.3438, 0.3438]], "relaxed_in": "r²SCAN", "starting_structure": "a measured one from the Crystallography Open Database"}, "values": {"highest_mode_slope_cm-1_per_GPa": 4.1, "highest_mode_gruneisen_parameter": 1.52, "least_gruneisen_parameter_of_modes_from_50_cm-1": -0.9, "modes": [{"frequency_cm-1": 58, "symmetry": "T1", "allowed_in": "neither Raman nor infrared", "gruneisen_parameter": -0.9, "slope_cm-1_per_GPa": -0.4, "kinetic_energy_and_motion": "Pd 78%, S 22%"}, {"frequency_cm-1": 71, "symmetry": "T2", "allowed_in": "Raman and infrared", "gruneisen_parameter": 4.2, "slope_cm-1_per_GPa": 2.1, "kinetic_energy_and_motion": "Pd 80%, S 20%"}, {"frequency_cm-1": 77, "symmetry": "E", "allowed_in": "Raman", "gruneisen_parameter": 4.0, "slope_cm-1_per_GPa": 2.1, "kinetic_energy_and_motion": "Pd 100%"}, {"frequency_cm-1": 78, "symmetry": "A2", "allowed_in": "neither Raman nor infrared", "gruneisen_parameter": -0.1, "slope_cm-1_per_GPa": -0.1, "kinetic_energy_and_motion": "Pd 100%"}, {"frequency_cm-1": 79, "symmetry": "T1", "allowed_in": "neither Raman nor infrared", "gruneisen_parameter": 5.0, "slope_cm-1_per_GPa": 2.7, "kinetic_energy_and_motion": "Pd 96%"}, {"frequency_cm-1": 89, "symmetry": "T2", "allowed_in": "Raman and infrared", "gruneisen_parameter": 2.1, "slope_cm-1_per_GPa": 1.3, "kinetic_energy_and_motion": "Pd 97%"}, {"frequency_cm-1": 98, "symmetry": "A1", "allowed_in": "Raman", "gruneisen_parameter": 0.9, "slope_cm-1_per_GPa": 0.6, "kinetic_energy_and_motion": "Pd 98%"}, {"frequency_cm-1": 98, "symmetry": "T1", "allowed_in": "neither Raman nor infrared", "gruneisen_parameter": 2.0, "slope_cm-1_per_GPa": 1.4, "kinetic_energy_and_motion": "Pd 97%"}, {"frequency_cm-1": 111, "symmetry": "T2", "allowed_in": "Raman and infrared", "gruneisen_parameter": 1.9, "slope_cm-1_per_GPa": 1.5, "kinetic_energy_and_motion": "Pd 88%"}, {"frequency_cm-1": 116, "symmetry": "T2", "allowed_in": "Raman and infrared", "gruneisen_parameter": 1.2, "slope_cm-1_per_GPa": 1.0, "kinetic_energy_and_motion": "Pd 94%"}, {"frequency_cm-1": 130, "symmetry": "E", "allowed_in": "Raman", "gruneisen_parameter": 2.2, "slope_cm-1_per_GPa": 2.0, "kinetic_energy_and_motion": "Pd 88%"}, {"frequency_cm-1": 139, "symmetry": "T1", "allowed_in": "neither Raman nor infrared", "gruneisen_parameter": 2.4, "slope_cm-1_per_GPa": 2.3, "kinetic_energy_and_motion": "Pd 100%"}, {"frequency_cm-1": 144, "symmetry": "E", "allowed_in": "Raman", "gruneisen_parameter": 2.1, "slope_cm-1_per_GPa": 2.1, "kinetic_energy_and_motion": "Pd 99%"}, {"frequency_cm-1": 158, "symmetry": "T2", "allowed_in": "Raman and infrared", "gruneisen_parameter": 2.5, "slope_cm-1_per_GPa": 2.8, "kinetic_energy_and_motion": "Pd 98%"}, {"frequency_cm-1": 158, "symmetry": "A1", "allowed_in": "Raman", "gruneisen_parameter": 2.4, "slope_cm-1_per_GPa": 2.7, "kinetic_energy_and_motion": "Pd 100%"}, {"frequency_cm-1": 162, "symmetry": "A1", "allowed_in": "Raman", "gruneisen_parameter": 1.9, "slope_cm-1_per_GPa": 2.1, "kinetic_energy_and_motion": "Pd 93%"}, {"frequency_cm-1": 162, "symmetry": "T1", "allowed_in": "neither Raman nor infrared", "gruneisen_parameter": 2.3, "slope_cm-1_per_GPa": 2.6, "kinetic_energy_and_motion": "Pd 100%"}, {"frequency_cm-1": 169, "symmetry": "T2", "allowed_in": "Raman and infrared", "gruneisen_parameter": 2.6, "slope_cm-1_per_GPa": 3.0, "kinetic_energy_and_motion": "Pd 98%"}, {"frequency_cm-1": 190, "symmetry": "E", "allowed_in": "Raman", "gruneisen_parameter": 2.16, "slope_cm-1_per_GPa": 2.9, "kinetic_energy_and_motion": "Pd 100%"}, {"frequency_cm-1": 275, "symmetry": "T2", "allowed_in": "Raman and infrared", "gruneisen_parameter": 0.99, "slope_cm-1_per_GPa": 1.9, "kinetic_energy_and_motion": "S 75%, Pd 25%"}, {"frequency_cm-1": 280, "symmetry": "T1", "allowed_in": "neither Raman nor infrared", "gruneisen_parameter": 1.74, "slope_cm-1_per_GPa": 3.4, "kinetic_energy_and_motion": "S 79%, Pd 21%; stretches Pd–S"}, {"frequency_cm-1": 293, "symmetry": "T2", "allowed_in": "Raman and infrared", "gruneisen_parameter": 2.12, "slope_cm-1_per_GPa": 4.3, "kinetic_energy_and_motion": "S 87%; stretches Pd–S"}, {"frequency_cm-1": 293, "symmetry": "E", "allowed_in": "Raman", "gruneisen_parameter": 1.62, "slope_cm-1_per_GPa": 3.3, "kinetic_energy_and_motion": "S 86%; stretches Pd–S"}, {"frequency_cm-1": 313, "symmetry": "T2", "allowed_in": "Raman and infrared", "gruneisen_parameter": 2.08, "slope_cm-1_per_GPa": 4.5, "kinetic_energy_and_motion": "S 92%; stretches Pd–S"}, {"frequency_cm-1": 330, "symmetry": "A1", "allowed_in": "Raman", "gruneisen_parameter": 2.67, "slope_cm-1_per_GPa": 6.1, "kinetic_energy_and_motion": "S 91%; stretches Pd–S"}, {"frequency_cm-1": 370, "symmetry": "T2", "allowed_in": "Raman and infrared", "gruneisen_parameter": 1.6, "slope_cm-1_per_GPa": 4.1, "kinetic_energy_and_motion": "S 89%; stretches Pd–S"}, {"frequency_cm-1": 387, "symmetry": "T1", "allowed_in": "neither Raman nor infrared", "gruneisen_parameter": 1.52, "slope_cm-1_per_GPa": 4.1, "kinetic_energy_and_motion": "S 92%; stretches Pd–S"}], "bulk_modulus_GPa": 144}, "ground_state": {"method": "r²SCAN", "program": "dft", "energy_above_hull_meV_per_atom": 0, "magnetic_order": "none"}, "notes_on_the_results": {"notes": ["If it's really a metal, free electrons largely hide the infrared lines.", "A separate calculation of its harmonic spectrum, by frozen waves, found no imaginary mode at its own wavevectors."]}, "run_times": {"this_property": ["r²SCAN relaxation in a fixed cell, 3 runs (23 atoms, 7×7×7 k-mesh): from 31 s (3 steps) to 40 s (4 steps) on 16 vCPUs (AMD EPYC), summing to 1.8 min.", "r²SCAN DFPT Γ-point phonons with their ground state, 3 runs (23 atoms, 7×7×7 k-mesh): 96 min to 1.9 h each on 16 vCPUs (AMD EPYC), summing to 5.2 h.", "Together these used 84 vCPU-hours."]}}